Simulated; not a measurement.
{"formula": "Ge3SeS2", "space_group": "P2_1/m", "property": "large polarons", "method": {"name": "r²SCAN+rVV10, by Fröhlich's model and Feynman's solution of it, from the band masses, the Born charges and the vibrations at Γ, with the response to a field in r²SCAN", "program": "dft", "known_error": "In our tests on six simple semiconductors and halides, the electrons' coupling lay within 20% of the value that follows from measurements in five (listed by Devreese, arXiv:cond-mat/0004497) and was half of it in CuCl (whose measured phonon we took from memory), and holes, edges of d or f bands and compounds of Pb, Bi or Po weren't tested."}, "notes": ["Spin–orbit coupling is left out. Where an edge is made of the levels of Se, other than s levels, it can change that carrier's mass severalfold, and the other values change with the mass.", "Masses are in electron masses, at the polar phonons' energy from each band edge, and α is the Fröhlich coupling. The model leaves out short-range forces, which can trap a carrier whatever its α.", "Here k is in the reciprocal vectors of the cell that is given."], "caution": "Some of these results are doubtful; see the notes after them.", "values": {"electron_frohlich_coupling": 0.402, "electron_polaron_binding_meV": 11, "electron_polaron_mass_m_e": 0.21, "hole_frohlich_coupling": 0.802, "hole_polaron_binding_meV": 23, "hole_polaron_mass_m_e": 0.88, "mean_longitudinal_polar_phonon_meV": 29}, "structure": {"cell": {"a": 5.785, "b": 3.664, "c": 12.435, "beta": 98.87}, "sites": [["Ge", "2e", 0.1215, 0.25, 0.1519], ["Ge", "2e", 0.255, 0.25, 0.4931], ["Ge", "2e", 0.3393, 0.25, 0.8312], ["Se", "2e", 0.5227, 0.25, 0.2841], ["S", "2e", 0.7333, 0.25, 0.9491], ["S", "2e", 0.9478, 0.25, 0.6117]], "relaxed_in": "r²SCAN+rVV10", "starting_structure": "a calculated one from the Alexandria database"}, "ground_state": {"method": "r²SCAN+rVV10", "program": "dft", "energy_above_hull_meV_per_atom": 64, "magnetic_order": "none"}, "notes_on_the_results": {"notes": ["ε∞ is 12.69 and ε₀ is 24.8, and 1/ε∞ − 1/ε₀, as a mean over directions, is 0.0380. The longitudinal polar modes that screen most lie between 20 and 38 meV.", "Electrons, at a point near k = (0.35, 0, 0.38): the conductivity mass is 0.19, and α uses ⟨√m⟩² = 0.22. Summed over the polar modes, α is 0.40, and with a mean phonon of 28 meV the length √(ħ/2mω) is 25.1 Å. The polaron is bound by 11.3 meV, and its mass is 0.21. By direction and band, the masses run from about 0.13 to 0.59 or more, so one mass stands for them only roughly.", "Holes, at the zone-boundary point k = (0, 0, 0.5): the conductivity mass is 0.73, and α uses ⟨√m⟩² = 0.90. Summed over the polar modes, α is 0.80, and with a mean phonon of 28 meV the length √(ħ/2mω) is 12.2 Å. The polaron is bound by 23.0 meV, and its mass is 0.88. With the band's anisotropy, the coupling is taken to add to the polaron's mass as α = 1.03 would in a round band. By direction and band, the masses run from about 0.32 to 2.4 or more, so one mass stands for them only roughly.", "With so narrow a calculated gap, ε∞ and a light band's mass can be far off, and the polarons' values with them.", "The remaining notes are on the crystal's structure and ground state.", "At its size, the gap in r²SCAN+rVV10 is typically 20 to 40% too narrow, by our tests, and can be under half the real one."]}, "run_times": {"this_property": ["r²SCAN+rVV10 finite-difference Γ-point phonons with their ground state (12 atoms, 100 k-points): 2.3 min on 16 vCPUs (AMD EPYC).", "r²SCAN DFPT permittivity and Born charges with their ground state (12 atoms, 100 k-points, further k-points of its own for the field's response): 72 s on 16 vCPUs (AMD EPYC).", "r²SCAN+rVV10 single point with band energies, 3 runs (12 atoms, 100 k-points): from 11 s (bands at 20 k-points) to 13 s (bands at 105 k-points) on 16 vCPUs (AMD EPYC), summing to 36 s.", "r²SCAN+rVV10 single point with band energies (12 atoms, 100 k-points, bands at 1 k-point): 14 s on 4 vCPUs (AMD EPYC).", "Together these used 66 vCPU-minutes."]}}